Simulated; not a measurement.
{"series": "Loss of Cl from MCl2(OMe) as a radical, in the gas", "what_changes": "the central atom, M", "about": "These values are gathered from the members' own records, and the series may have further members that aren't given here. A pair of members is compared in the methods that have both. The methods disagree on it if two put it in opposite orders, each by more than any stated margin, and it's otherwise too close to tell if one is within that margin. Signs are counted likewise. A percentage is null where the mean size is within the margin. Agreement between methods doesn't show that they're right.", "quantities": [{"quantity": "the reaction's enthalpy at 298 K, in kJ/mol", "methods_and_checks": ["Single points, in Gaussian bases, on PBE0-D3(BJ) structures, with shared vibrational and spin–orbit terms. CCSD(T) is in a triple-zeta basis, with MP2's correction to quadruple zeta. A member may never have been made. The check that follows covers only the members that are marked as within it. On 36 measured main-group bond enthalpies (nearly all to H, halogens or alkyls, and none of them to Ga or In), ωB97M-V is off by a mean of 10 kJ/mol (3.1%), and passes the marks that were set beforehand."], "members": [{"member": "BCl2(OMe)", "ωB97M-V": 511.1, "PBE0-D3(BJ)": 494.8, "r²SCAN-D4": 489.7, "ωB97M(2)": 504.3, "CCSD(T)": 496.3}, {"member": "AlCl2(OMe)", "ωB97M-V": 497.4, "PBE0-D3(BJ)": 475.6, "r²SCAN-D4": 480.4, "ωB97M(2)": 485.1, "CCSD(T)": 485.9}, {"member": "GaCl2(OMe)", "ωB97M-V": 409.3, "PBE0-D3(BJ)": 403.3, "r²SCAN-D4": 402.8, "ωB97M(2)": 412.2, "CCSD(T)": 412.6}, {"member": "InCl2(OMe)", "ωB97M-V": 365.6, "PBE0-D3(BJ)": 353.6, "r²SCAN-D4": 351.9, "ωB97M(2)": 364.0, "CCSD(T)": 358.5}], "agreement": {"margin": 4.0, "all methods": {"on_each_member's_sign": {"agree": 4, "disagree": 0}, "on_each_pair's_order": {"agree": 6, "disagree": 0}}, "PBE0-D3(BJ) against ωB97M-V": {"on_each_member's_sign": {"agree": 4, "disagree": 0}, "on_each_pair's_order": {"agree": 6, "disagree": 0}, "mean_difference": -14.0, "mean_absolute_difference_as_percent_of_the_mean_size": 3.1, "mean_absolute_difference_in_changes_between_members_as_percent_of_their_mean_size": 9.9}, "r²SCAN-D4 against ωB97M-V": {"on_each_member's_sign": {"agree": 4, "disagree": 0}, "on_each_pair's_order": {"agree": 6, "disagree": 0}, "mean_difference": -14.7, "mean_absolute_difference_as_percent_of_the_mean_size": 3.3, "mean_absolute_difference_in_changes_between_members_as_percent_of_their_mean_size": 9.1}, "ωB97M(2) against ωB97M-V": {"on_each_member's_sign": {"agree": 4, "disagree": 0}, "on_each_pair's_order": {"agree": 6, "disagree": 0}, "mean_difference": -4.45, "mean_absolute_difference_as_percent_of_the_mean_size": 1.3, "mean_absolute_difference_in_changes_between_members_as_percent_of_their_mean_size": 9.7}, "CCSD(T) against ωB97M-V": {"on_each_member's_sign": {"agree": 4, "disagree": 0}, "on_each_pair's_order": {"agree": 6, "disagree": 0}, "mean_difference": -7.53, "mean_absolute_difference_as_percent_of_the_mean_size": 2.1, "mean_absolute_difference_in_changes_between_members_as_percent_of_their_mean_size": 11.2}}}, {"quantity": "the length of the bond that breaks, in Å", "methods_and_checks": ["Relaxed in PBE0-D3(BJ), in the DFT code. On 33 measured gas-phase bond lengths, PBE0-D3(BJ) is off by a mean of 0.009 Å (0.5%), and passes the marks that were set beforehand."], "members": [{"member": "BCl2(OMe)", "PBE0-D3(BJ)": 1.762}, {"member": "AlCl2(OMe)", "PBE0-D3(BJ)": 2.079}, {"member": "GaCl2(OMe)", "PBE0-D3(BJ)": 2.115}, {"member": "InCl2(OMe)", "PBE0-D3(BJ)": 2.31}]}]}